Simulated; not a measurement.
{"material": "In₀.₆₂₅Al₀.₃₇₅P/Hg₀.₀₆₂₅Zn₀.₉₃₇₅Se₀.₈₇₅Te₀.₁₂₅ on Ge(110)", "family": "junctions between semiconductors of different families", "design": {"substrate": "Ge", "face": "110", "first": "In0.625Al0.375P", "second": "Hg0.0625Zn0.9375Se0.875Te0.125"}, "junction": "In₀.₆₂₅Al₀.₃₇₅P/Hg₀.₀₆₂₅Zn₀.₉₃₇₅Se₀.₈₇₅Te₀.₁₂₅ on Ge(110)", "substrate": "Ge", "face": "110", "method": "VASP. Each layer is strained to the substrate's lattice and relaxed in r²SCAN+rVV10. Its band edges are HSE06's, plus the shift that spin–orbit coupling gives the valence edge in r²SCAN. A superlattice of the two, relaxed in r²SCAN, lines them up. An alloy's conduction edge is the centre of its lowest unfolded valley. Its valence edge comes from the centre of its cell's three top levels, split again by the standard three-band formula, with its parents' calculated splitting under this strain and the cell's own strength of spin–orbit coupling.", "check_against_measurements": {"summary": "Against 14 measured junctions between families, the barrier for holes missed by 0.38 eV on average and by up to 0.75. Ten have germanium or its tin alloy as one side, six of them from one laboratory, and all ten steps came out too large in size. Only two join a III–V to a II–VI, and both came out about 0.2 eV too small. The other two, with silicon and copper chloride, came out 0.6 eV too small, and silicon-rich layers were left out of these rules after that was seen. Ten were measured on (001), where the offset depends on the interface's make-up, and all were calculated on (110). Barriers for electrons missed by 0.34 on average, their changes were no better than predicting none, and the gaps weren't scored.", "properties": {"barrier for holes": {"bar": "missed, with values 0.38 eV off on average against a bar of 0.34, though its error in a change is 0.17 where predicting no change has 0.49", "least_change_taken_as_resolved": "0.65 eV"}}, "failed": {"barrier for electrons": "an error in a change of 0.34 eV, against a bar of 0.17 and 0.33 for predicting no change"}}, "limits": "The atoms are at rest and the interfaces abrupt. Each layer is taken as coherent and uniform, whether or not it could be grown so. This method's gaps are mostly too small, by up to about 0.3 eV in cubic III–V compounds, 0.5 in cubic II–VI ones and 0.9 in ZnO, so it can close a narrow gap that is really open. Real interfaces between families mix and dope each other, which is left out. Against the centre of the top levels in cells of 256 atoms, in r²SCAN without spin–orbit coupling, an alloy's valence edge was mostly within 0.04 eV, but up to 0.12 too low in alloys of very unlike anions, whose highest, partly localised level lay up to 0.18 above it. The small cell also mixes the valleys, so the conduction edge can lie 0.3 eV above the cell's lowest level, and is then uncertain by about 0.1.", "definition": "A barrier is the step in energy that a carrier meets in passing from the first layer into the second, as the mean of the superlattice's two interfaces. For electrons it is the second layer's conduction edge less the first's, and for holes the first layer's valence edge less the second's.", "barriers_eV": {"HSE06": {"electrons": -0.248, "holes": 0.162}, "HSE06 with spin–orbit coupling": {"electrons": -0.248, "holes": 0.04}}, "alignment_as_calculated": "of type II, with electrons in the second layer and holes in the first, whose edges lie 1.83 eV apart, though its smaller barrier is near enough to zero for the method's error to change the type", "first_layer": {"material": "In0.625Al0.375P", "cell": "one special quasirandom structure of 32 atoms", "unstrained_a_by_Vegards_law_A": 5.727, "mean_strain_in_plane_percent": -1.34, "strain_along_growth_axis_percent": 0.77, "mean_tensile_stress_in_plane_GPa": -1.9, "mean_bond_lengths_A": {"Al–P": 2.374, "In–P": 2.523}, "band_gap_eV": {"HSE06": 2.089, "HSE06 with spin–orbit coupling": 2.075}, "HSE06_valleys_above_conduction_edge_eV": {"X": [0.15, 0.15, 0.0], "Δ": [0.26, 0.26, 0.09], "Γ": [0.23], "L": [0.63, 0.62, 0.42, 0.42]}, "splitting_of_top_two_valence_bands_from_its_parents_under_this_strain_eV": 0.058, "small_cells_own_highest_level_above_the_valence_edge_eV": 0.038, "structure_before_relaxing": {"cell_A": [[7.99, 0.0, 0.0], [0.0, 11.3, 0.0], [0.0, 0.0, 8.165]], "symbols": ["In", "P", "In", "P", "In", "P", "In", "P", "In", "P", "In", "P", "Al", "P", "Al", "P", "In", "P", "In", "P", "Al", "P", "In", "P", "Al", "P", "In", "P", "Al", "P", "Al", "P"], "positions_A": [[0.0, 0.0, 1.021], [0.0, 1.412, 3.062], [1.998, 2.825, 3.062], [1.998, 4.238, 1.021], [0.0, 0.0, 5.103], [0.0, 1.412, 7.145], [1.998, 2.825, 7.145], [1.998, 4.238, 5.103], [0.0, 5.65, 1.021], [0.0, 7.062, 3.062], [1.998, 8.475, 3.062], [1.998, 9.888, 1.021], [0.0, 5.65, 5.103], [0.0, 7.062, 7.145], [1.998, 8.475, 7.145], [1.998, 9.888, 5.103], [3.995, 0.0, 1.021], [3.995, 1.412, 3.062], [5.993, 2.825, 3.062], [5.993, 4.238, 1.021], [3.995, 0.0, 5.103], [3.995, 1.412, 7.145], [5.993, 2.825, 7.145], [5.993, 4.238, 5.103], [3.995, 5.65, 1.021], [3.995, 7.062, 3.062], [5.993, 8.475, 3.062], [5.993, 9.888, 1.021], [3.995, 5.65, 5.103], [3.995, 7.062, 7.145], [5.993, 8.475, 7.145], [5.993, 9.888, 5.103]]}, "structure_after_relaxing": {"cell_A": [[7.99, 0.0, 0.0], [0.0, 11.3, 0.0], [0.0, 0.0, 8.162]], "symbols": ["In", "P", "In", "P", "In", "P", "In", "P", "In", "P", "In", "P", "Al", "P", "Al", "P", "In", "P", "In", "P", "Al", "P", "In", "P", "Al", "P", "In", "P", "Al", "P", "Al", "P"], "positions_A": [[0.0, -0.046, 0.989], [-0.0, 1.399, 3.061], [2.034, 2.884, 3.1], [2.106, 4.321, 1.015], [-0.0, -0.045, 5.134], [0.0, 1.457, 7.144], [2.036, 2.899, 7.107], [1.998, 4.436, 5.112], [-0.0, 5.721, 0.977], [0.0, 6.992, 3.166], [2.036, 8.441, 3.097], [1.998, 9.73, 0.919], [0.0, 5.718, 5.131], [0.0, 7.163, 7.021], [2.031, 8.427, 7.109], [2.107, 9.848, 5.208], [3.995, -0.043, 0.988], [3.995, 1.284, 3.171], [5.956, 2.884, 3.1], [5.884, 4.321, 1.015], [3.995, -0.048, 5.133], [3.995, 1.339, 7.028], [5.955, 2.899, 7.107], [5.992, 4.436, 5.112], [3.995, 5.705, 0.988], [3.995, 6.875, 3.058], [5.954, 8.441, 3.097], [5.992, 9.73, 0.919], [3.995, 5.712, 5.127], [3.995, 7.048, 7.137], [5.96, 8.427, 7.109], [5.883, 9.848, 5.208]]}}, "second_layer": {"material": "Hg0.0625Zn0.9375Se0.875Te0.125", "cell": "one special quasirandom structure of 32 atoms", "unstrained_a_by_Vegards_law_A": 5.734, "mean_strain_in_plane_percent": -1.46, "strain_along_growth_axis_percent": 1.11, "mean_tensile_stress_in_plane_GPa": -1.8, "mean_bond_lengths_A": {"Hg–Se": 2.62, "Hg–Te": 2.72, "Zn–Se": 2.443, "Zn–Te": 2.573}, "band_gap_eV": {"HSE06": 2.003, "HSE06 with spin–orbit coupling": 1.867}, "HSE06_valleys_above_conduction_edge_eV": {"Γ": [0.0], "L": [1.27, 1.25, 1.08, 1.07], "X": [1.48, 1.48, 1.33], "Δ": [1.58, 1.57, 1.43]}, "splitting_of_top_two_valence_bands_from_its_parents_under_this_strain_eV": 0.095, "small_cells_own_highest_level_above_the_valence_edge_eV": -0.017, "structure_before_relaxing": {"cell_A": [[7.99, 0.0, 0.0], [0.0, 11.3, 0.0], [0.0, 0.0, 8.181]], "symbols": ["Zn", "Se", "Zn", "Se", "Zn", "Te", "Zn", "Se", "Zn", "Se", "Zn", "Se", "Zn", "Se", "Zn", "Se", "Zn", "Se", "Hg", "Te", "Zn", "Se", "Zn", "Se", "Zn", "Se", "Zn", "Se", "Zn", "Se", "Zn", "Se"], "positions_A": [[0.0, 0.0, 1.023], [0.0, 1.412, 3.068], [1.998, 2.825, 3.068], [1.998, 4.238, 1.023], [0.0, 0.0, 5.113], [0.0, 1.412, 7.159], [1.998, 2.825, 7.159], [1.998, 4.238, 5.113], [0.0, 5.65, 1.023], [0.0, 7.062, 3.068], [1.998, 8.475, 3.068], [1.998, 9.888, 1.023], [0.0, 5.65, 5.113], [0.0, 7.062, 7.159], [1.998, 8.475, 7.159], [1.998, 9.888, 5.113], [3.995, 0.0, 1.023], [3.995, 1.412, 3.068], [5.993, 2.825, 3.068], [5.993, 4.238, 1.023], [3.995, 0.0, 5.113], [3.995, 1.412, 7.159], [5.993, 2.825, 7.159], [5.993, 4.238, 5.113], [3.995, 5.65, 1.023], [3.995, 7.062, 3.068], [5.993, 8.475, 3.068], [5.993, 9.888, 1.023], [3.995, 5.65, 5.113], [3.995, 7.062, 7.159], [5.993, 8.475, 7.159], [5.993, 9.888, 5.113]]}, "structure_after_relaxing": {"cell_A": [[7.99, 0.0, 0.0], [0.0, 11.3, 0.0], [0.0, 0.0, 8.199]], "symbols": ["Zn", "Se", "Zn", "Se", "Zn", "Te", "Zn", "Se", "Zn", "Se", "Zn", "Se", "Zn", "Se", "Zn", "Se", "Zn", "Se", "Hg", "Te", "Zn", "Se", "Zn", "Se", "Zn", "Se", "Zn", "Se", "Zn", "Se", "Zn", "Se"], "positions_A": [[0.015, -0.11, 1.082], [0.143, 1.265, 3.078], [2.014, 2.838, 3.082], [2.014, 4.246, 1.046], [0.021, -0.126, 5.049], [0.016, 1.368, 7.154], [2.079, 2.925, 7.165], [2.01, 4.256, 5.103], [0.126, 5.782, 1.018], [0.015, 7.081, 3.096], [2.011, 8.483, 3.09], [2.018, 9.813, 1.029], [0.031, 5.705, 5.146], [0.025, 7.109, 7.162], [1.995, 8.515, 7.162], [2.018, 9.817, 5.121], [3.977, -0.025, 1.003], [3.866, 1.259, 3.085], [5.999, 2.777, 3.139], [5.98, 4.361, 0.928], [3.973, -0.045, 5.144], [3.966, 1.366, 7.157], [5.896, 2.823, 7.078], [5.981, 4.372, 5.224], [3.872, 5.807, 1.037], [3.981, 7.078, 3.105], [5.98, 8.468, 3.072], [5.971, 9.842, 1.036], [3.964, 5.718, 5.141], [3.965, 7.108, 7.166], [5.99, 8.487, 7.177], [5.974, 9.837, 5.112]]}}, "superlattice_before_relaxing": {"cell_A": [[7.99, 0.0, 0.0], [0.0, 11.3, 0.0], [0.0, 0.0, 32.722]], "symbols": ["In", "P", "In", "P", "In", "P", "In", "P", "In", "P", "In", "P", "Al", "P", "Al", "P", "In", "P", "In", "P", "Al", "P", "In", "P", "Al", "P", "In", "P", "Al", "P", "Al", "P", "In", "P", "In", "P", "In", "P", "In", "P", "In", "P", "In", "P", "Al", "P", "Al", "P", "In", "P", "In", "P", "Al", "P", "In", "P", "Al", "P", "In", "P", "Al", "P", "Al", "P", "Zn", "Se", "Zn", "Se", "Zn", "Te", "Zn", "Se", "Zn", "Se", "Zn", "Se", "Zn", "Se", "Zn", "Se", "Zn", "Se", "Hg", "Te", "Zn", "Se", "Zn", "Se", "Zn", "Se", "Zn", "Se", "Zn", "Se", "Zn", "Se", "Zn", "Se", "Zn", "Se", "Zn", "Te", "Zn", "Se", "Zn", "Se", "Zn", "Se", "Zn", "Se", "Zn", "Se", "Zn", "Se", "Hg", "Te", "Zn", "Se", "Zn", "Se", "Zn", "Se", "Zn", "Se", "Zn", "Se", "Zn", "Se"], "positions_A": [[0.0, 11.254, 0.989], [0.0, 1.399, 3.061], [2.034, 2.884, 3.1], [2.106, 4.321, 1.015], [0.0, 11.255, 5.134], [0.0, 1.457, 7.144], [2.036, 2.899, 7.107], [1.998, 4.436, 5.112], [7.99, 5.721, 0.977], [0.0, 6.992, 3.166], [2.036, 8.441, 3.097], [1.998, 9.73, 0.919], [0.0, 5.718, 5.131], [0.0, 7.163, 7.021], [2.031, 8.427, 7.109], [2.107, 9.848, 5.208], [3.995, 11.257, 0.988], [3.995, 1.284, 3.171], [5.956, 2.884, 3.1], [5.884, 4.321, 1.015], [3.995, 11.252, 5.133], [3.995, 1.339, 7.028], [5.955, 2.899, 7.107], [5.992, 4.436, 5.112], [3.995, 5.705, 0.988], [3.995, 6.875, 3.058], [5.954, 8.441, 3.097], [5.992, 9.73, 0.919], [3.995, 5.712, 5.127], [3.995, 7.048, 7.137], [5.96, 8.427, 7.109], [5.883, 9.848, 5.208], [0.0, 11.254, 9.151], [0.0, 1.399, 11.222], [2.034, 2.884, 11.261], [2.106, 4.321, 9.176], [0.0, 11.255, 13.296], [0.0, 1.457, 15.305], [2.036, 2.899, 15.268], [1.998, 4.436, 13.273], [7.99, 5.721, 9.139], [0.0, 6.992, 11.328], [2.036, 8.441, 11.259], [1.998, 9.73, 9.081], [0.0, 5.718, 13.292], [0.0, 7.163, 15.183], [2.031, 8.427, 15.27], [2.107, 9.848, 13.37], [3.995, 11.257, 9.15], [3.995, 1.284, 11.333], [5.956, 2.884, 11.261], [5.884, 4.321, 9.176], [3.995, 11.252, 13.295], [3.995, 1.339, 15.189], [5.955, 2.899, 15.268], [5.992, 4.436, 13.273], [3.995, 5.705, 9.15], [3.995, 6.875, 11.219], [5.954, 8.441, 11.259], [5.992, 9.73, 9.081], [3.995, 5.712, 13.289], [3.995, 7.048, 15.299], [5.96, 8.427, 15.27], [5.883, 9.848, 13.37], [0.015, 11.19, 17.405], [0.143, 1.265, 19.401], [2.014, 2.838, 19.405], [2.014, 4.246, 17.369], [0.021, 11.174, 21.372], [0.016, 1.368, 23.477], [2.079, 2.925, 23.488], [2.01, 4.256, 21.426], [0.126, 5.782, 17.341], [0.015, 7.081, 19.419], [2.011, 8.483, 19.413], [2.018, 9.813, 17.352], [0.031, 5.705, 21.469], [0.025, 7.109, 23.485], [1.995, 8.515, 23.485], [2.018, 9.817, 21.444], [3.977, 11.275, 17.326], [3.866, 1.259, 19.409], [5.999, 2.777, 19.462], [5.98, 4.361, 17.252], [3.973, 11.255, 21.468], [3.966, 1.366, 23.481], [5.896, 2.823, 23.401], [5.981, 4.372, 21.547], [3.872, 5.807, 17.36], [3.981, 7.078, 19.428], [5.98, 8.468, 19.395], [5.971, 9.842, 17.359], [3.964, 5.718, 21.465], [3.965, 7.108, 23.489], [5.99, 8.487, 23.5], [5.974, 9.837, 21.436], [0.015, 11.19, 25.605], [0.143, 1.265, 27.6], [2.014, 2.838, 27.604], [2.014, 4.246, 25.568], [0.021, 11.174, 29.572], [0.016, 1.368, 31.677], [2.079, 2.925, 31.688], [2.01, 4.256, 29.625], [0.126, 5.782, 25.541], [0.015, 7.081, 27.619], [2.011, 8.483, 27.613], [2.018, 9.813, 25.551], [0.031, 5.705, 29.669], [0.025, 7.109, 31.685], [1.995, 8.515, 31.684], [2.018, 9.817, 29.644], [3.977, 11.275, 25.525], [3.866, 1.259, 27.608], [5.999, 2.777, 27.662], [5.98, 4.361, 25.451], [3.973, 11.255, 29.667], [3.966, 1.366, 31.68], [5.896, 2.823, 31.601], [5.981, 4.372, 29.747], [3.872, 5.807, 25.559], [3.981, 7.078, 27.628], [5.98, 8.468, 27.595], [5.971, 9.842, 25.559], [3.964, 5.718, 29.664], [3.965, 7.108, 31.688], [5.99, 8.487, 31.7], [5.974, 9.837, 29.635]]}, "superlattice_after_relaxing": {"cell_A": [[7.99, 0.0, 0.0], [0.0, 11.3, 0.0], [0.0, 0.0, 32.722]], "symbols": ["In", "P", "In", "P", "In", "P", "In", "P", "In", "P", "In", "P", "Al", "P", "Al", "P", "In", "P", "In", "P", "Al", "P", "In", "P", "Al", "P", "In", "P", "Al", "P", "Al", "P", "In", "P", "In", "P", "In", "P", "In", "P", "In", "P", "In", "P", "Al", "P", "Al", "P", "In", "P", "In", "P", "Al", "P", "In", "P", "Al", "P", "In", "P", "Al", "P", "Al", "P", "Zn", "Se", "Zn", "Se", "Zn", "Te", "Zn", "Se", "Zn", "Se", "Zn", "Se", "Zn", "Se", "Zn", "Se", "Zn", "Se", "Hg", "Te", "Zn", "Se", "Zn", "Se", "Zn", "Se", "Zn", "Se", "Zn", "Se", "Zn", "Se", "Zn", "Se", "Zn", "Se", "Zn", "Te", "Zn", "Se", "Zn", "Se", "Zn", "Se", "Zn", "Se", "Zn", "Se", "Zn", "Se", "Hg", "Te", "Zn", "Se", "Zn", "Se", "Zn", "Se", "Zn", "Se", "Zn", "Se", "Zn", "Se"], "positions_A": [[-0.011, 11.238, 1.13], [-0.005, 1.457, 3.123], [2.034, 2.931, 3.073], [2.117, 4.257, 0.907], [-0.003, 11.272, 5.17], [-0.002, 1.47, 7.178], [2.03, 2.919, 7.114], [1.992, 4.462, 5.115], [7.985, 5.595, 1.071], [-0.005, 7.01, 3.168], [2.036, 8.465, 3.105], [2.006, 9.794, 0.968], [-0.002, 5.754, 5.15], [-0.002, 7.187, 7.048], [2.026, 8.452, 7.131], [2.102, 9.86, 5.228], [3.993, 11.291, 1.09], [3.99, 1.338, 3.234], [5.947, 2.929, 3.112], [5.857, 4.265, 0.97], [3.991, 11.264, 5.17], [3.991, 1.354, 7.061], [5.954, 2.912, 7.106], [5.991, 4.471, 5.128], [3.984, 5.644, 1.074], [3.986, 6.885, 3.085], [5.941, 8.462, 3.091], [5.972, 9.781, 0.941], [3.989, 5.736, 5.158], [3.989, 7.076, 7.158], [5.957, 8.451, 7.133], [5.88, 9.858, 5.222], [-0.002, 11.272, 9.192], [-0.003, 1.438, 11.249], [2.036, 2.915, 11.294], [2.106, 4.339, 9.194], [0.005, 11.29, 13.317], [0.014, 1.352, 15.418], [2.015, 2.828, 15.289], [1.999, 4.436, 13.346], [7.989, 5.739, 9.165], [-0.002, 6.987, 11.371], [2.033, 8.436, 11.267], [1.996, 9.749, 9.105], [0.001, 5.732, 13.357], [0.021, 7.176, 15.251], [2.017, 8.456, 15.198], [2.101, 9.89, 13.338], [3.993, 11.278, 9.192], [4.0, 1.316, 11.369], [5.954, 2.924, 11.246], [5.88, 4.348, 9.166], [3.992, 11.28, 13.333], [3.975, 1.266, 15.298], [5.971, 2.754, 15.159], [5.993, 4.435, 13.285], [3.991, 5.726, 9.159], [3.996, 6.875, 11.233], [5.955, 8.447, 11.292], [5.99, 9.745, 9.115], [3.995, 5.726, 13.31], [3.977, 7.136, 15.236], [5.976, 8.434, 15.259], [5.892, 9.881, 13.389], [0.02, 11.245, 17.241], [0.153, 1.201, 19.344], [2.013, 2.794, 19.424], [1.999, 4.319, 17.476], [0.026, 11.146, 21.344], [0.017, 1.346, 23.448], [2.083, 2.896, 23.486], [2.018, 4.226, 21.426], [0.131, 5.914, 17.22], [0.02, 7.066, 19.41], [2.011, 8.458, 19.398], [2.003, 9.756, 17.28], [0.032, 5.667, 21.44], [0.03, 7.077, 23.455], [2.003, 8.479, 23.468], [2.025, 9.794, 21.426], [3.979, 11.255, 17.219], [3.862, 1.2, 19.354], [6.004, 2.702, 19.466], [5.995, 4.432, 17.345], [3.974, 11.238, 21.44], [3.972, 1.345, 23.454], [5.899, 2.806, 23.395], [5.978, 4.339, 21.528], [3.867, 5.89, 17.21], [3.981, 7.06, 19.382], [5.986, 8.431, 19.395], [5.993, 9.789, 17.318], [3.968, 5.7, 21.423], [3.978, 7.078, 23.463], [5.999, 8.461, 23.474], [5.974, 9.82, 21.413], [0.017, 11.174, 25.579], [0.148, 1.227, 27.586], [2.017, 2.809, 27.57], [2.022, 4.229, 25.547], [0.025, 11.127, 29.564], [-0.017, 1.494, 31.553], [2.096, 2.999, 31.681], [2.01, 4.253, 29.558], [0.128, 5.757, 25.514], [0.018, 7.083, 27.569], [2.014, 8.485, 27.6], [2.021, 9.794, 25.526], [0.029, 5.687, 29.587], [0.004, 7.096, 31.601], [2.008, 8.495, 31.782], [2.029, 9.766, 29.677], [3.984, 11.249, 25.49], [3.872, 1.234, 27.57], [6.01, 2.751, 27.704], [5.991, 4.321, 25.466], [3.973, 11.228, 29.622], [3.985, 1.437, 31.571], [5.863, 2.993, 31.777], [5.979, 4.372, 29.768], [3.891, 5.78, 25.54], [3.982, 7.074, 27.606], [5.98, 8.46, 27.567], [5.977, 9.822, 25.526], [3.965, 5.701, 29.628], [3.987, 7.018, 31.743], [5.978, 8.506, 31.726], [5.967, 9.805, 29.617]]}, "run_times": ["r²SCAN+rVV10 relaxation of a strained layer in VASP, 2 runs (32 atoms): 849 to 2,531 s each on 16 vCPUs (AMD EPYC).", "r²SCAN and HSE06 levels of a strained layer in VASP, 2 runs (32 atoms): 1,204 to 2,280 s each on 16 vCPUs (AMD EPYC).", "r²SCAN levels of a strained layer, without and with spin–orbit coupling, in VASP, 2 runs (32 atoms): 408 to 1,015 s each on 16 vCPUs (AMD EPYC, Intel Xeon).", "r²SCAN relaxation of the superlattice in VASP (128 atoms): 3,105 s on 60 vCPUs (AMD EPYC)."]}